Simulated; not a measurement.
{"formula": "Mo2C", "space_group": "Pbcn", "property": "dilute substitutional solute", "of": {"solute": "Ta", "on_the_site_of": "Mo"}, "method": {"name": "r²SCAN supercell, relaxed in a fixed cell and corrected for its strain", "program": "dft", "known_error": "In pure non-magnetic metals, plain r²SCAN missed 22 measured heats of solution by 0.13 eV on average and up to 0.5, 32 changes of volume by 0.6 Å³ and up to 3.8, with transition metals' the worst, and 18 bindings with a vacancy by 0.07 eV and up to 0.2, and all three heats at saturation were 0.3 to 0.7 eV too high; no compound was checked."}, "notes": ["One atom of Ta took the place of one of Mo in a supercell of 48 atoms that repeats every 9.3 Å, and the atoms were relaxed in the fixed cell.", "No site between the atoms was calculated. Each relaxation kept its starting symmetry, so a lower form with less would have been missed. Zero-point motion and the entropy of vibrations are left out."], "structure": {"cell": {"a": 4.721, "b": 6.053, "c": 5.211}, "sites": [["Mo", "8d", 0.2456, 0.1223, 0.0797], ["C", "4c", 0, 0.3778, 0.25]], "relaxed_in": "r²SCAN", "starting_structure": "a calculated one from the Materials Project"}, "values": {"replaces": "Mo", "heat_of_solution_from_its_element_eV": -0.97, "chemical_potential_of_the_replaced_atom_for_that_heat_from_its_element_eV": -0.08, "heat_of_solution_at_saturation_eV": 0.1, "change_of_volume_Å3_per_solute_atom": 1.9}, "ground_state": {"method": "r²SCAN", "program": "dft", "energy_above_hull_meV_per_atom": 0, "magnetic_order": "none"}, "notes_on_the_results": {"notes": ["Its heat of solution on Mo is −0.97 eV, counted from bcc Ta (space group Im-3m), so dissolving it gives off heat. That is for the growth of the host that favours the solute most, with a chemical potential, counted from the element at 0 K, of −0.08 eV for Mo, in equilibrium with solid MoC from the Materials Project. At saturation the heat on Mo is 0.10 eV, with chemical potentials, counted from the elements at 0 K, of −1.00 eV for Ta and 0.00 eV for Mo, in equilibrium with solid TaMoC (structure by analogy). That heat depends on how stable solid TaMoC really is, for which only a predicted structure was used. The higher that is, the less dissolves there. The other elements' sites weren't calculated, and may be cheaper.", "Relaxing moves the nearest atoms: 3 C by 0.03 Å outwards on average. By the cell's stress and the host's bulk modulus, each atom of Ta would swell the crystal by 1.9 Å³, or 15% of a mean atom's volume. The Ta has next to no moment."]}, "run_times": {"this_property": ["Choice of a supercell: 1 s on 16 vCPUs (Intel Xeon).", "r²SCAN single point (12 atoms, 1,024 k-points): 49 s on 4 vCPUs (Intel Xeon Platinum 8259CL).", "r²SCAN single point, 4 runs: from 7 s (12 atoms, 1,024 k-points) to 3.3 min (48 atoms, 256 k-points) on 16 vCPUs (AMD EPYC), summing to 4.6 min.", "r²SCAN relaxation in a fixed cell, 2 runs (48 atoms, 3×3×3 k-mesh): 44 s (4 steps) and 50 s (5 steps) on 16 vCPUs (AMD EPYC).", "Together these used 1.7 vCPU-hours.", "Its runs, timed or not, include those on the perfect crystal, but not any shared ones behind its elements' energies and its competing phases."]}}